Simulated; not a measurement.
{"formula": "Co7NiP4", "space_group": "Pm", "property": "Bader charges", "method": {"name": "r²SCAN, with Bader's analysis of the density", "program": "our DFT code", "known_error": "In our tests on over 100 crystals, our DFT code's and VASP's mean charges of an element differed by 0.01 e in the median, and by about 0.3 e at most, in perchlorates, where our DFT code's match a calculation with all the electrons."}, "notes": ["Sites are numbered by element in the order of the structure's list, and are given only where an element's atoms differ by 0.05 e or more.", "A Bader charge is not an oxidation state: in a salt it's usually smaller, and in an alloy it also counts how the atoms share the space.", "Our own script averages the atoms' charges, and gives any maximum of the density on a bond between two like atoms of a non-metal or metalloid to those atoms.", "The remaining notes are on the crystal's structure and ground state.", "r²SCAN puts the magnetic metals Cr, Fe and Co too low in energy beside many of their compounds, so one that has been made can seem unstable, most of all where that element is among its competing phases.", "r²SCAN's large moments can open a gap in a chalcogenide or pnictide of Fe, Co or Ni that is really a metal, as FeSe is, though a real gap may also be over twice as wide.", "r²SCAN can choose the wrong magnetic order, or give one to a crystal that really has none."], "structure": {"cell": {"a": 5.741, "b": 3.438, "c": 6.462, "beta": 89.64}, "sites": [["Co", "1a", 0, 0, 0], ["Co", "1a", 0.0895, 0, 0.5974], ["Co", "1a", 0.4726, 0, 0.8326], ["Co", "1a", 0.5927, 0, 0.2294], ["Co", "1b", 0.3165, 0.5, 0.0995], ["Co", "1b", 0.4143, 0.5, 0.4984], ["Co", "1b", 0.8048, 0.5, 0.7304], ["Ni", "1b", 0.92, 0.5, 0.3238], ["P", "1a", 0.2128, 0, 0.2894], ["P", "1a", 0.7093, 0, 0.5417], ["P", "1b", 0.1842, 0.5, 0.7882], ["P", "1b", 0.6957, 0.5, 0.0413]], "relaxed_in": "r²SCAN", "starting_structure": "a calculated one from the Materials Project"}, "values": {"mean_charges_e": {"Co": 0.23, "Ni": 0.3, "P": -0.47}, "charges_of_unlike_sites_e": {"Co1": 0.42, "Co2": 0.08, "Co3": 0.45, "Co4": 0.08, "Co5": 0.08, "Co6": 0.43, "Co7": 0.07, "P1": -0.45, "P2": -0.49, "P3": -0.51, "P4": -0.45}, "mean_basin_volumes_Å3": {"Co": 9.7, "Ni": 9.9, "P": 12.5}}, "ground_state": {"method": "r²SCAN", "program": "our DFT code", "energy_above_hull_meV_per_atom": 40, "magnetic_order": "antiferromagnetic"}, "notes_on_the_results": {"notes": ["The remaining notes are on the crystal's structure and ground state.", "Against the structure on which the magnetic orders were first compared, the lowest one's relaxation shifts atoms by up to 0.09 Å."]}, "run_times": {"this_property": ["Our DFT code, r²SCAN single point with Bader charges (24 atoms, 336 k-points, spin-polarised): 3.4 min on 16 vCPUs (AMD EPYC)."]}}